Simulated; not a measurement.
{"formula": "La2AlSn2", "space_group": "C2/m", "property": "electric field gradients and quadrupole couplings", "method": {"name": "r²SCAN", "program": "dft", "known_error": "In our tests on 74 crystals, 83 quadrupole couplings of various elements lay typically 10% from the measured ones, and within 25% four times in five, though small ones can be far off."}, "notes": ["The gradients are for atoms at rest. Vzz is the tensor's principal value of largest size. A coupling is the size of eQVzz/h, for the isotope's tabulated quadrupole moment Q (Stone, IAEA, INDC(NDS)-0833, 2021). A site's number counts its element's sites in the structure's order.", "Spin–orbit coupling is left out, which can move the gradients at and beside Sn. In our tests it moved some heavy elements' by next to nothing, and Bi's in Bi₂Se₃ by over half."], "caution": "Some of these results are doubtful; see the notes after them.", "structure": {"cell": {"a": 12.029, "b": 4.572, "c": 11.809, "beta": 114.9}, "sites": [["La", "4i", 0.0929, 0, 0.4073], ["La", "4i", 0.3008, 0, 0.8497], ["Al", "4i", 0.4555, 0, 0.2079], ["Sn", "4i", 0.0621, 0, 0.9203], ["Sn", "4i", 0.3497, 0, 0.3675]], "relaxed_in": "r²SCAN", "starting_structure": "a calculated one from the Alexandria database"}, "values": {"sites": {"La1": {"Vzz_1e21_V_per_m2": 5.18, "asymmetry": 0.59, "isotope": "139La", "quadrupole_coupling_size_MHz": 25.8, "highest_NQR_line_MHz": 5.33}, "La2": {"Vzz_1e21_V_per_m2": 2.0, "asymmetry": 0.49, "isotope": "139La", "quadrupole_coupling_size_MHz": 9.97, "highest_NQR_line_MHz": 2.08}, "Al": {"Vzz_1e21_V_per_m2": -0.9, "asymmetry": 0.37, "Vzz_axis": "at 51° to its shortest bond (to Sn)", "isotope": "27Al", "quadrupole_coupling_size_MHz": 3.18, "highest_NQR_line_MHz": 0.93}, "Sn1": {"Vzz_1e21_V_per_m2": 10.8, "asymmetry": 0.61}, "Sn2": {"Vzz_1e21_V_per_m2": -8.96, "asymmetry": 0.47}}}, "ground_state": {"method": "r²SCAN", "program": "dft", "energy_above_hull_meV_per_atom": 26, "magnetic_order": "none"}, "notes_on_the_results": {"notes": ["By Löwdin's projections, Al's p orbital along the axis of Vzz holds 0.84 electrons, and the two across it 0.71 each on average. These counts move charge from anions to cations, so they compare only between sites with like neighbours, and to about 0.03 electron. In our tests an imbalance of under 0.2 electron followed the gradient poorly.", "At La1, La2, Sn1 and Sn2, a coarser mesh of k-points may change the gradient by up to a quarter, or by 0.04 × 10²¹ V/m² where it is small."]}, "run_times": {"this_property": ["r²SCAN single point with electric field gradients, 2 runs (10 atoms): 25 s (675 k-points) and 40 s (1,512 k-points) on 16 vCPUs (AMD EPYC).", "r²SCAN single point (10 atoms, 384 k-points): 20 s on 16 vCPUs (AMD EPYC).", "Together these used 23 vCPU-minutes."]}}